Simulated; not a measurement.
{"formula": "TiFe4Al", "space_group": "F-43m", "property": "optical response and colour of a metal", "method": {"name": "r²SCAN", "program": "dft", "known_error": "In our tests on 21 metals, its reflectance near 633 nm missed the measured one by 4 percentage points in the median, but by 19 to 28 in copper, TiN and AuAl₂, and in an earlier test by 38 in VN."}, "notes": ["The spectrum is that of independent particles, without local fields or spin–orbit coupling. The free electrons' damping isn't calculated, but taken as 0.1 eV. The transitions between bands are smeared by 0.1 eV, and their lifetimes, which would smooth peaks and dips, are left out.", "A reflectance is a flat surface's at normal incidence, and the colour is that of its mirror reflection in daylight. They and ε are means over polarisations. The film is free-standing and has that mean ε, and the sunlight is AM1.5G. The sphere is far smaller than the wavelength, and a value for a range is a mean over photon energy. The dip is the lowest clear local minimum from 390 to 750 nm, and its place is only rough.", "These are the figures of the magnetic order that is given, and can change much with that order. The plasma energy and colour can be far off if the moments are false.", "The lowest plasmon is taken as the first energy at which ε₁ rises through zero with an ε₂ under 2, or under 5 if that zero is sharp. The strongest peak of energy loss can lie far higher. Over 8 eV ε₁ often grazes zero, so the plasmon can be many eV wide, and another zero could have counted. Its energy hasn't been tested against measurement.", "The remaining notes are on the crystal's structure and ground state.", "r²SCAN puts the magnetic metals Cr, Fe and Co too low in energy beside many of their compounds, so one that has been made can seem unstable, most of all where that element is among its competing phases.", "r²SCAN can give a metal moments that are too large, or that the real one lacks, and can choose the wrong order."], "structure": {"cell": {"a": 6.74}, "sites": [["Ti", "4a", 0, 0, 0], ["Fe", "16e", 0.6242, 0.6242, 0.6242], ["Al", "4c", 0.25, 0.25, 0.25]], "relaxed_in": "r²SCAN", "starting_structure": "a calculated one from the Alexandria database"}, "values": {"unscreened_plasma_energy_of_free_electrons_eV": 3.63, "lowest_plasmon_eV": 16.61, "interband_onset_eV": null, "reflectance_percent": {"450 nm": 57, "550 nm": 58, "633 nm": 59, "650 nm": 59}, "permittivity_at_633_nm": {"ε1": -2.0, "ε2": 26}, "dip_in_reflectance": {"wavelength_nm": 410, "reflectance_percent": 52}, "interband_ε2": {"0.5 eV": 87, "0.75 eV": 49, "1 eV": 53, "1.25 eV": 39, "1.5 eV": 33, "2 eV": 25, "3 eV": 16, "5 eV": 8.6}, "plasmonic_quality_−ε1/ε2_at_633_nm": 0.08, "colour_CIELAB": {"L*": 80, "a*": 2, "b*": 2, "C*": 3}, "sunlight_absorbed_by_an_opaque_piece_percent": 39, "daylight_through_a_10_nm_film_percent": 20, "absorption_of_a_small_sphere_in_water_um2_per_um3": {"400 to 700 nm": 13, "700 to 1350 nm": 4.1}, "mean_interband_ε2_from_800_to_2500_nm": 50}, "ground_state": {"method": "r²SCAN", "program": "dft", "energy_above_hull_meV_per_atom": 27, "magnetic_order": "ferrimagnetic"}, "notes_on_the_results": {"notes": ["The mean ε₁ first rises through zero at 0.41 eV, but with an ε₂ of 93 that is too damped to count as a plasmon. The lowest zero that is sharp, or has little loss, is the plasmon at 16.61 eV.", "Up to 8 eV, the mean ε₂ of the transitions between bands has a local peak of 6.3 at 7.0 eV. It is already over 1 at 0.3 eV, the lowest energy that is looked at, so no onset is given. A clear window, in which it stays under 1 just above the plasmon, is looked for only where the plasmon lies under 5 eV.", "The absorption of a small sphere of it in water has no strong, clear peak between 0.5 and 5 eV, but rises to 62 μm² per μm³ by 5 eV. The sphere's plasmon needs ε₁ near −3.5 and a small ε₂."]}, "run_times": {"this_property": ["r²SCAN single point with independent-particle optics (6 atoms, 11×11×11 k-mesh, 94 bands, k·p interpolation between the k-points, spin-polarised): 77 s on 4 vCPUs (AMD EPYC)."]}}